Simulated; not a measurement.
{"formula": "ScCo4B4", "space_group": "P4_2/nmc", "property": "Bader charges", "method": {"name": "r²SCAN, with Bader's analysis of the density", "program": "our DFT code", "known_error": "In our tests on over 100 crystals, our DFT code's and VASP's mean charges of an element differed by 0.01 e in the median, and by about 0.3 e at most, in perchlorates, where our DFT code's match a calculation with all the electrons."}, "notes": ["A Bader charge is not an oxidation state: in a salt it's usually smaller, and in an alloy it also counts how the atoms share the space.", "Our own script averages the atoms' charges, and gives any maximum of the density on a bond between two like atoms of a non-metal or metalloid to those atoms.", "Electrons between the atoms, as in an electride, count as an atom's unless the density has a maximum there.", "The remaining notes are on the crystal's structure and ground state.", "r²SCAN puts the magnetic metals Cr, Fe and Co too low in energy beside many of their compounds, so one that has been made can seem unstable, most of all where that element is among its competing phases.", "r²SCAN can give a metal moments that are too large, or that the real one lacks, and can choose the wrong order."], "caution": "The crystal's structure or ground state is in some doubt; see the notes after the results.", "values": {"mean_charges_e": {"Sc": 1.7, "Co": -0.03, "B": -0.39}, "mean_basin_volumes_Å3": {"Sc": 9.6, "Co": 10.2, "B": 8.0}}, "structure": {"origin_choice": 2, "cell": {"a": 4.929, "c": 6.775}, "sites": [["Sc", "2a", 0.75, 0.25, 0.75], ["Co", "8g", 0.25, 0.5039, 0.6127], ["B", "8g", 0.25, 0.0734, 0.9089]], "relaxed_in": "r²SCAN", "starting_structure": "a calculated one from the Alexandria database"}, "ground_state": {"method": "r²SCAN", "program": "our DFT code", "energy_above_hull_meV_per_atom": 3, "magnetic_order": "antiferromagnetic"}, "notes_on_the_results": {"notes": ["The remaining notes are on the crystal's structure and ground state.", "In its magnetic order, a distortion shifts atoms by up to 0.04 Å, which is averaged out in the structure that is given."]}, "run_times": {"this_property": ["Our DFT code, r²SCAN single point with Bader charges (36 atoms, 245 k-points, spin-polarised): 82 s on 16 vCPUs (AMD EPYC)."]}}